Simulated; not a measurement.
{"formula": "Li2PbGeS4", "space_group": "I-42m", "property": "the gap and the moments in a hybrid functional", "method": {"name": "a hybrid functional, starting from the crystal as relaxed in r²SCAN", "program": "dft", "settings": {"hybrid": "B3LYP"}, "run_in": "B3LYP", "as_run": ["The DFT code calculated the crystal as relaxed in r²SCAN, with no atom moved, in B3LYP, which has 20% exact exchange at every range, with parameters fitted to molecules."], "in_general": "Bands and any moments are made self-consistent in the hybrid from the ground state's magnetic order, with atoms held and without spin–orbit coupling. The less a crystal screens, the more exact exchange it needs. In our tests against 125 nonmagnetic solids' measured gaps, HSE06 was mostly nearer where PBE0 gave under 5 eV, which averaged 0.5 too wide. PBE0 was nearer above. Beyond 6.5 eV both fell short. The DFT code gives the levels and the moments, and our own scripts find the band edges among them.", "caveats": ["Spin–orbit coupling, which is left out, may narrow this gap. In our tests on 186 insulators with lead, pooled over methods from PBE and r²SCAN to hybrids and G₀W₀, it took 0.3 eV off the gap in the median, and up to 1.4."]}, "notes": ["The DFT code calculated the crystal as relaxed in r²SCAN, with no atom moved, in B3LYP, which has 20% exact exchange at every range, with parameters fitted to molecules."], "values": {"band_gap_by_B3LYP_in_eV": 3.45}, "structure": {"cell": {"a": 6.523, "c": 7.871}, "sites": [["Li", "4d", 0, 0.5, 0.25], ["Pb", "2a", 0, 0, 0], ["Ge", "2b", 0, 0, 0.5], ["S", "8i", 0.197, 0.197, 0.3388]], "relaxed_in": "r²SCAN", "starting_structure": "a measured one from the Crystallography Open Database"}, "notes_on_the_results": {"notes": ["Band gap (B3LYP): 3.45 eV, indirect, from the zone-boundary point k = (0.5, 0, 0.5) to a point near k = (0.69, 0, 0.17). The least direct gap is 3.49 eV, at a point near k = (0.69, 0, 0.17). Spin–orbit coupling, which is left out, may narrow this gap. In our tests on 186 insulators with lead, pooled over methods from PBE and r²SCAN to hybrids and G₀W₀, it took 0.3 eV off the gap in the median, and up to 1.4. r²SCAN's own gap is 2.64 eV, from the zone-boundary point k = (0.5, 0, 0.5) to a point near k = (0.29, 0.29, 0.57), and its least direct gap is 2.69 eV. Here k is in the reciprocal axes of the conventional cell."]}, "run_times": {"this_calculation": ["B3LYP single point with band energies (8 atoms, 75 k-points, bands at 9 k-points): 81 s on 16 vCPUs (Intel Xeon)."]}}